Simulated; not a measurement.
{"formula": "YbS", "space_group": "Fm-3m", "property": "the elastic constants, and the bulk, shear and Young's moduli", "method": {"name": "small strains, starting from the crystal as relaxed in LAK", "program": "VASP 6.6.1", "run_in": "LAK", "as_run": ["VASP strained the relaxed crystal, in LAK."], "in_general": "The cell is strained slightly along each independent direction, its atoms are relaxed, and the elastic constants are read from the stresses, in the ground state's own method and magnetic order. The moduli are Hill's means for a dense polycrystal at 0 K. They say how a perfect crystal gives at first, and nothing of when it yields or breaks. Our DFT code, VASP or ABINIT gives the forces and stresses, and our own scripts fit the constants to them. Outside our DFT code they also relax the atoms, and they correct VASP's stress for its cutoff."}, "notes": ["VASP strained the relaxed crystal, in LAK."], "values": {"bulk_modulus_in_GPa": 68, "shear_modulus_in_GPa": 53, "Young's_modulus_in_GPa": 126}, "structure": {"cell": {"a": 5.633}, "sites": [["Yb", "4a", 0, 0, 0], ["S", "4b", 0.5, 0.5, 0.5]], "relaxed_in": "LAK", "starting_structure": "a measured one from the Crystallography Open Database"}, "notes_on_the_results": {"notes": ["Elastic constants in GPa (atoms relaxed under strains of about 2%): C₁₁ = 169, C₁₂ = 17.9, C₄₄ = 41.8.", "A polycrystal, by Hill's mean: bulk modulus 68.2 GPa, shear modulus 53.0 GPa, Young's modulus 126 GPa, Poisson's ratio 0.19."]}, "run_times": {"this_calculation": ["The learned potential PET-OMat, finite-difference Hessian to precondition DFT's relaxation, 2 runs (2 atoms): 1 to 2 s each on 4 vCPUs (Intel Xeon).", "VASP, LAK relaxation in a fixed cell for the elastic constants, 2 runs (2 atoms, 21×21×21 k-mesh, 1 step): 9.4 to 9.8 min each on 16 vCPUs (AMD EPYC).", "Together these used 5.1 vCPU-hours."]}}